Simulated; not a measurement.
{"formula": "BaMg2IrIn", "space_group": "P4/mmm", "property": "magnetic ground state among collinear orders", "method": {"name": "r²SCAN", "program": "dft", "known_error": "On metals with no moment on V to Ni or in an f shell in our tests, it told rightly whether a magnet has a net moment or is an antiferromagnet in 4 of 7, gave moments to 7 of 18 that have no magnetic order, and made weak magnets' moments several times too large. Its competing phases and elements may have used any of our builds. Put on one zero, their energies agreed within 0.13 meV per atom in nine of ten, but about one magnetic run in fifty ended in another state."}, "notes": ["The moments are spins alone, and a site's is that within a sphere whose radius is about 0.4 of its atom's shortest bond.", "The values with spin–orbit coupling rest on a further run, with no atom moved and the spins started along c. All the others leave it out.", "The polarisation is averaged over about 0.1 eV."], "caution": "Some of these results are doubtful; see the notes after them.", "values": {"magnetic_order": "ferromagnetic", "kind_of_order_is_decided_in_this_method": true, "net_moment_μB_per_formula_unit": 0.22, "magnetisation_T": 0.019, "site_moments_μB": {"Ba": 0.05}, "spin_polarisation_at_fermi_level_percent": 32, "with_spin_orbit": {"net_spin_moment_μB_per_formula_unit": 0.27}, "without_it_on_the_same_k_points": {"net_spin_moment_μB_per_formula_unit": 0.28}, "list_of_orders": [{"order": "parallel spins", "energy_meV_per_magnetic_atom": 0}, {"order": "no moments", "energy_meV_per_magnetic_atom": 5.6}]}, "structure": {"cell": {"a": 5.124, "c": 5.176}, "sites": [["Ba", "1a", 0, 0, 0], ["Mg", "2e", 0, 0.5, 0.5], ["Ir", "1d", 0.5, 0.5, 0.5], ["In", "1c", 0.5, 0.5, 0]], "relaxed_in": "r²SCAN", "starting_structure": "a calculated one from the Alexandria database"}, "ground_state": {"method": "r²SCAN", "program": "dft", "energy_above_hull_meV_per_atom": 50}, "notes_on_the_results": {"notes": ["By their coarse meshes of k-points, the list's energies can be several meV off.", "DFT often gives a metal weak moments that the real one lacks, so this one's may not be real.", "This is the lowest state found from six collinear starts. The list's distances and energies, per Ir, are from rougher runs with fewer k-points, on the structure relaxed from parallel spins. With the full k-points, and relaxed only where that promised a gain, the best other state lies 4.2 meV per Ir higher. Most of the moment lies outside the spheres of the atoms that count as magnetic, so these energies aren't couplings between those atoms' spins."]}}